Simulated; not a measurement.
{"formula": "NaCu2O2", "space_group": "Pnma", "property": "lattice thermal conductivity", "of": {"temperature_K": 600}, "method": {"name": "the phonons' Boltzmann equation with three-phonon, four-phonon and isotope scattering but none by spins, and wave-like tunnelling between branches, on forces from r²SCAN", "program": "The DFT code, phono3py 4.13 and FourPhonon 1.3, with our own scripts for the force constants", "known_error": "In our tests near 300 K, some in PBEsol, crystals that were too anharmonic for this method or had imaginary modes came out at 0.3 to 4 times the measured value."}, "notes": ["The crystal is taken as perfectly ordered, and any mixing of its elements on one kind of site, as in a solid solution, would usually lower the conductivity, and greatly if their masses differ widely.", "An element's sites are numbered in the order in which the structure lists them.", "Wavevectors q are in the reciprocal axes of the conventional cell.", "The remaining notes are on the crystal's structure and ground state.", "r²SCAN can choose the wrong magnetic order, or give one to a crystal that really has none."], "caution": "Some of these results are doubtful; see the notes after them.", "structure": {"cell": {"a": 6.137, "b": 2.929, "c": 13.158}, "sites": [["Na", "4c", 0.154, 0.25, 0.0767], ["Cu", "4c", 0.1057, 0.25, 0.7575], ["Cu", "4c", 0.1405, 0.25, 0.3877], ["O", "4c", 0.0714, 0.25, 0.6193], ["O", "4c", 0.1424, 0.25, 0.8971]], "relaxed_in": "r²SCAN", "starting_structure": "a calculated one from the Materials Project"}, "values": {"conductivity_W_per_m_K": null}, "ground_state": {"method": "r²SCAN", "program": "dft", "energy_above_hull_meV_per_atom": 0, "magnetic_order": "antiferromagnetic"}, "notes_on_the_results": {"notes": ["The conductivity isn't settled, since in displacements as large as thermal motion's at 600 K the cubic forces are 30.5% of the harmonic ones, and we trust force constants of the lattice at rest only up to 30%. Its phonons' widths are on average 4.1% of their frequencies. The fitted force constants give no imaginary phonon.", "The solution itself came to 3.91 W/(m K), as a mean over directions. That and the figures below may be far off, and count as no values. In our tests, crystals that were too anharmonic mostly came out at 0.4 to 0.9 times their measured conductivities, but CuI at 4 times. The force constants were fitted to the forces in 18 randomly displaced supercells, with Born charges found by perturbation theory with PBEsol+U, on the crystal as relaxed in that, with a U of 7 eV on Cu.", "By direction, the solution came to 3.26 W/(m K) along a, 7.00 along b and 1.48 along c.", "The forces are those of the antiferromagnetic state that was calculated, at 0 K. Its spins then have less symmetry than the crystal, so the fit averages the force constants over their domains, and misses the harmonic forces by 1.4%. Heat that the spins carry is left out, and so is their scattering of phonons. That scattering would lower the lattice's part, above all where the spins are disordered. In our test at 300 K, MnF₂, MnO and MnTe, and NiO and Fe₂O₃ with a U, came out at 0.7 to 1.4 times their measured conductivities, but Cr₂O₃ at 3.4 times.", "The heat capacity is 3.32 MJ/(m³ K). In displacements as large as classical thermal motion's, the cubic forces are 30% of the harmonic ones. The strongest bonds set that figure, which says little of a loosely held atom. Over all the modes, most of which carry little heat, the phonons' widths are on average 4.1% of their frequencies. Four-phonon collisions make 18% of the scattering of those that carry the heat.", "Half of the heat is carried by phonons below 68 cm⁻¹, and nine tenths below 207, in a spectrum that reaches 632. Half is carried by free paths of over 11 nm, in modes that hold 1.8% of the heat capacity. Half is carried by phonons that are faster than 2.2 km/s, and half by those that live longer than 4.7 ps. These medians follow whichever modes still carry the heat, so more scattering can raise them. Those figures are of the mean over directions. In the worst one, half of the heat is carried by modes that hold 0.16% of the heat capacity, and the carriers' velocities have a median component that way of 1.5 km/s, and their lifetimes a median of 11 ps. In the best, those are 2.2%, 2.0 km/s and 3.7 ps.", "By frequency, in steps of 50 cm⁻¹ from zero, the shares of the heat are 35, 30, 14, 10, 5 and 2%, with 4% above 300. By branch, counted from the lowest at each wavevector, the first 6 carry 22, 14, 9, 5, 8 and 3%, and the other 54 together 39%.", "These are the 8 modes with the largest shares of the heat on this mesh of 357 wavevectors, each with its number of equivalent wavevectors, its frequency, speed and lifetime, and their joint share: branch 2 at q = (1/7, 1/17, 0), ×4, 34 cm⁻¹, 3.1 km/s, 46 ps, 3.9%; branch 3 at q = (0, 1/17, 0), ×2, 43 cm⁻¹, 6.0 km/s, 19 ps, 2.9%; branch 5 at q = (0, 1/17, 1/3), ×4, 50 cm⁻¹, 4.7 km/s, 12 ps, 2.5%; branch 1 at q = (0, 1/17, 0), ×2, 15 cm⁻¹, 2.3 km/s, 110 ps, 2.5%; branch 1 at q = (0, 0, 1/3), ×2, 18 cm⁻¹, 2.1 km/s, 70 ps, 2.0%; branch 2 at q = (1/7, 1/17, 1/3), ×8, 39 cm⁻¹, 2.5 km/s, 18 ps, 1.8%; branch 3 at q = (1/7, 0, 0), ×2, 40 cm⁻¹, 4.8 km/s, 15 ps, 1.8%; branch 1 at q = (1/7, 0, 0), ×2, 17 cm⁻¹, 2.2 km/s, 64 ps, 1.6%. The modes nearest Γ also stand for the longer waves that the mesh misses, so their shares, and those of the lowest frequencies, depend on the mesh. The four-phonon rates are sampled at random, so the lifetime and share of a mode that is scattered mostly that way can be far off.", "It would be 24% higher without four-phonon scattering, 1% higher with one isotope of each element, and 1% lower by relaxation times, which treat every collision as resisting the flow. Tunnelling between modes gives 9% of it, or 0.34 W/(m K), which is left out of the shares of the heat above. Our own correction for the longest sound waves, which phono3py's mesh samples poorly, gives 10% of the conductivity. In grains of 100 nm, whose walls scatter every phonon, it is 3.16 W/(m K), or 81% as much. That includes 0.34 W/(m K) of tunnelling, which was calculated again with the walls' scattering added to the modes' widths. Of the heat in those grains, tunnelling aside, half is carried below 86 cm⁻¹ and nine tenths below 225, and the lowest three branches carry 36%. With tunnelling, the conductivity within such a grain is 2.54 W/(m K) along a, 5.86 along b and 1.09 along c. Tunnelling isn't calculated again for the mean values without four-phonon scattering and with one isotope of each element, but is held at 0.34 W/(m K).", "By the fitted force constants, the lowest optical mode at Γ is 45 cm⁻¹, moving the atoms mostly along b, with 74% of its kinetic energy on Cu (40% on Cu1 and 34% on Cu2) and 17% on O; and the lowest mode of the waves that double the cell, at q = (0, 0, 1/2), is 27 cm⁻¹, moving the atoms mostly along a, with 71% of its kinetic energy on Cu (36% on Cu2 and 35% on Cu1), 17% on O and 12% on Na. Under 40 cm⁻¹ the fit can be off by tens of cm⁻¹, and can hide a weak instability. A mode can be low because its atoms are heavy, so these shares needn't show which atom is held most loosely.", "At 600 K its phonons are strongly damped. Heat then also shifts their frequencies, which is left out, and can change the value by a third or more.", "A separate calculation of its harmonic spectrum, by frozen waves, found no imaginary mode at its own wavevectors.", "The remaining notes are on the crystal's structure and ground state.", "A non-collinear magnetic order, of which none was calculated, is likely to be lower.", "Without a U, the gap in r²SCAN of a compound with moments on an open d shell can be several times too narrow."]}, "run_times": {"this_property": ["Drawing of randomly displaced supercells: 5 s on 4 vCPUs (AMD EPYC).", "r²SCAN single point, 20 runs (spin-polarised): from 82 s (240 atoms, 2 k-points) to 7.4 min (240 atoms, 4 k-points) on 16 vCPUs (Intel Xeon), summing to 81 min.", "r²SCAN single point, 2 runs (400 atoms, 2×2×2 k-mesh, spin-polarised): 11 min each on 32 vCPUs (Intel Xeon).", "PBEsol+U single point, 3 runs (80 atoms, spin-polarised): from 24 s (12 k-points) to 78 s (48 k-points) on 16 vCPUs (AMD EPYC), summing to 2.1 min.", "PBEsol+U search for the lowest filling of the orbitals (80 atoms, 4 k-points, spin-polarised, light settings): 85 s on 4 vCPUs (AMD EPYC).", "PBEsol+U relaxation (80 atoms, 12 k-points, spin-polarised, 8 steps): 75 s on 16 vCPUs (AMD EPYC).", "PBEsol+U single point with band energies, 2 runs (80 atoms, 48 k-points, spin-polarised): 2.3 min (bands at 16 k-points) and 3.9 min (bands at 49 k-points) on 16 vCPUs (AMD EPYC).", "PBEsol+U DFPT permittivity and Born charges with their ground state (80 atoms, 18 k-points, further k-points of its own for the field's response, spin-polarised): 19 min on 16 vCPUs (Intel Xeon).", "phono3py and FourPhonon, phonon Boltzmann transport with three-phonon scattering and randomly sampled four-phonon processes, after a fit of force constants to given forces (20 atoms, 357 three-phonon q-points): 5.4 min on 16 vCPUs (AMD EPYC).", "Together these used 43 vCPU-hours."]}}